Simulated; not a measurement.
{"film": "amorphous ZrO₂", "guest": "V", "method": "Plane-wave PAW DFT in our DFT code, at Γ, in fixed periodic cells with one added atom of the guest. Many starts were proposed by a learned potential, and r²SCAN found every structure here, with a cutoff of 330 eV, coarse grids and a held total spin. Energies are single points at those structures, with a free spin and the program's search for lower electronic states, in r²SCAN, r²SCAN+rVV10 and PBEsol at 570 eV, and in HSE06 and DD-PBE0 at 510 eV. (The cutoffs are smooth, and the program's warnings quote their upper ends, 10% higher.) Another method may prefer another site, spin or path than r²SCAN's. DD-PBE0 is PBE0 with 1/ε∞ of exact exchange, here 0.22. A full shell with a wide gap was tested for a magnetic state only in r²SCAN. There is no spin–orbit coupling, and no thermal or zero-point term. A cell's highest filled and lowest empty Kohn–Sham levels are given where they lie at the guest, shifted for its images, which can put them outside the gap.", "cells": "The film is modelled by 6 periodic cells, with no surface, which were chosen from 12 for a low energy and a wide gap. First the learned potential PET-MAD-S 1.6 quenched them from the melt at a median rate of about 70 K/ps, with springs to keep hot anions from pairing. r²SCAN, in an earlier build of our DFT code, then aged each by keeping whichever of over 100 local disturbances lowered it, and r²SCAN+rVV10 relaxed it to zero stress. This record uses 3 of them.", "check_against_measurements": "We found no measured energy of solution or charge level to check these against. Ten ions' bonds in silica, two silicate glasses and As₂Se₃ were a mean of 3.7% from those in X-ray absorption, and mostly too long, which missed our mark of 3%. The measured ions have compensating charges nearby, which these lack, and six are in a glass of another composition.", "known_errors": "Cells scatter by a median 0.14 eV, and in 10 trials another seed's first search moved the stablest energy by a mean of 0.15 eV (each about 6% of a typical one), and at worst by 0.65 eV. In cells four times as large, 9 energies at charge +1 moved by a mean of 0.02 eV (about 1%), 16 at +2 by 0.10 eV (2%), and 10 at higher charges by 0.25 eV (5%), and at worst by 0.53 eV. About a tenth of charged sites have a potential that is centred away from the guest, and can be further off. VASP's r²SCAN, at the same structures, differed from 21 energies of solution by a mean of 0.04 eV (1.5%). A search twice as hard found a site over 0.1 eV lower for 16 of 81 charges, and ended that much higher for 3. Real films have rarer and deeper sites, and other defects, than a few small cells do, and their density may differ.", "film_alone": {"atoms_in_a_cell": {"O": 72, "Zr": 36}, "density_g_per_cm3": 5.51, "r²SCAN_permittivity_at_Γ_as_a_median_of_three_cells": {"static": 21.48, "optical": 4.61}, "gap_at_Γ_eV": {"r²SCAN": 4.1, "r²SCAN+rVV10": 4.09, "PBEsol": 3.59, "HSE06": 5.17, "DD-PBE0": 5.66}}, "definitions": "An energy of solution is that of moving one atom from its own crystal (bcc V, relaxed in each semilocal method on a dense mesh), or from the vacuum, to the lowest site found in a cell. Any electrons go to or from the middle of that method's gap. A real contact sets another Fermi level, and each eV higher adds the charge × 1 eV, so a negative energy needn't mean that the metal dissolves. A charge is the whole cell's, and needn't be the guest's oxidation state. Its images are corrected by Kumagai and Oba's scheme. Charges from 0 to +5 were tried. A learned potential relaxed over 100 starts in a cell, in its voids and its bonds, and at each charge r²SCAN relaxed the lowest few and some others. In cell 1 r²SCAN also started from low sites found there for Au, Nb and Ru. In cell 2 r²SCAN also started from low sites found there for Sn, Nb and Ca. In cell 3 r²SCAN also started from low sites found there for Cr, Ga and Ir. The guest replaces no atom, so a slow reaction with the film could end lower. A charge has values only if r²SCAN leaves no loose electron, hole or spin in the film in at least half of the cells, though the film's own bonds may take up or give a pair of electrons. A level under 0 or over the gap lies in a band. Two of the film's atoms count as bonded up to 0.33 Å over their covalent radii's sum, unless both are Si, Ge, B or P and they share two or more N, O or C neighbours. A bond is listed as broken or made only if their distance also changes by over 0.5 Å, and a metal's contacts with metals, Si or Ge aren't listed.", "stablest_charge_at_mid-gap": {"r²SCAN": "+3", "r²SCAN+rVV10": "+3", "PBEsol": "+4", "HSE06": "+3", "DD-PBE0": "+3"}, "its_mean_energy_of_solution_eV": {"from_its_crystal": {"r²SCAN": -3.31, "r²SCAN+rVV10": -3.45, "PBEsol": -2.47}, "from_the_free_atom": {"r²SCAN": -7.96, "r²SCAN+rVV10": -8.36, "PBEsol": -8.45, "HSE06": -7.97, "DD-PBE0": -7.94}}, "references'_moments_μB": {"the_free_atom": 5.0}, "mean_charge_levels_over_the_valence_edge_eV": {"r²SCAN": {"+5/+4": 1.1, "+4/+3": 1.84, "+3/+2": 2.64}, "r²SCAN+rVV10": {"+5/+4": 1.09, "+4/+3": 1.83, "+3/+2": 2.63}, "PBEsol": {"+5/+4": 1.27, "+4/+3": 1.96, "+3/+2": 2.52}, "HSE06": {"+5/+4": 1.35, "+4/+3": 2.27, "+3/+2": 3.39}, "DD-PBE0": {"+5/+4": 1.66, "+4/+3": 2.55, "+3/+2": 3.62}}, "methods_agree_on": {"the_stablest_charge": false, "the_sign_from_its_crystal": true, "the_sign_from_the_free_atom": true}, "by_charge": {"+2": {"mean_from_its_crystal_eV": {"r²SCAN": -2.71, "r²SCAN+rVV10": -2.86, "PBEsol": -1.59}, "mean_from_the_free_atom_eV": {"r²SCAN": -7.36, "r²SCAN+rVV10": -7.77, "PBEsol": -7.56, "HSE06": -7.17, "DD-PBE0": -7.15}, "r²SCAN_lowest_sites": {"cell 1": {"from_its_crystal_eV": -2.12, "charge_correction_in_that_eV": 0.34, "film's_bonds_changed": "none", "guest's_Bader_charge_e": 1.56, "cell's_moment_μB": 3.0, "guest's_Hirshfeld_moment_μB": 2.39, "highest_filled_level": {"over_the_film's_valence_edge_eV": 2.2, "share_on_the_guest": 0.72}}, "cell 2": {"charge_correction_in_that_eV": 0.27, "film's_bonds_changed": {"broken": {"Zr–O": 4}, "made": {"Zr–O": 5}}, "neighbours_Å": "O 1.98, O 2.16, O 2.17, O 2.18, O 2.24, O 2.25", "guest's_Bader_charge_e": 1.6, "cell's_moment_μB": 3.0, "guest's_Hirshfeld_moment_μB": 2.5, "highest_filled_level": {"over_the_film's_valence_edge_eV": 2.91, "share_on_the_guest": 0.77}, "atoms_within_3.6_Å_of_the_guest_xyz": "O -1.36 -0.17 -1.43; O 0.98 1.01 1.64; O -1.60 1.27 0.72; O -0.67 -1.80 1.04; O 0.67 1.82 -1.12; O 1.40 -1.62 -0.70; Zr 1.30 2.81 0.49; Zr -2.27 1.76 -1.31; Zr -0.85 1.45 2.72; Zr 0.47 -3.30 0.29"}, "cell 3": {"from_its_crystal_eV": -3.18, "charge_correction_in_that_eV": 0.09, "film's_bonds_changed": {"broken": {"Zr–O": 17}, "made": {"Zr–O": 19}}, "guest's_Bader_charge_e": 1.57, "cell's_moment_μB": 3.0, "guest's_Hirshfeld_moment_μB": 2.46, "highest_filled_level": {"over_the_film's_valence_edge_eV": 2.47, "share_on_the_guest": 0.8}, "atoms_within_3.6_Å_of_the_guest_xyz": "O 0.91 0.04 1.80; O 1.60 -1.02 -0.78; O -0.37 0.06 -2.13; O -0.66 -1.89 0.86; O -1.72 0.66 1.31; O 0.29 2.28 -0.62; Zr -1.47 1.81 -1.85; Zr 0.58 -1.89 -2.33; Zr -0.35 1.28 2.95; Zr -2.41 -1.24 1.86; Zr 0.80 -2.04 2.71; O -3.14 0.62 -1.44"}}}, "+3": {"mean_from_its_crystal_eV": {"r²SCAN": -3.31, "r²SCAN+rVV10": -3.45, "PBEsol": -2.31}, "mean_from_the_free_atom_eV": {"r²SCAN": -7.96, "r²SCAN+rVV10": -8.36, "PBEsol": -8.29, "HSE06": -7.97, "DD-PBE0": -7.94}, "r²SCAN_lowest_sites": {"cell 1": {"from_its_crystal_eV": -2.52, "charge_correction_in_that_eV": 0.71, "film's_bonds_changed": {"broken": {"Zr–O": 7}, "made": {"Zr–O": 6}}, "neighbours_Å": "O 1.90, O 1.92, O 1.95, O 2.05, O 2.06", "guest's_Bader_charge_e": 1.91, "cell's_moment_μB": 2.0, "guest's_Hirshfeld_moment_μB": 1.71, "highest_filled_level": {"over_the_film's_valence_edge_eV": 1.52, "share_on_the_guest": 0.74}, "lowest_empty_level": {"over_the_film's_valence_edge_eV": 2.7, "share_on_the_guest": 0.74}, "atoms_within_3.6_Å_of_the_guest_xyz": "O 1.84 0.16 -0.45; O -0.42 0.41 -1.83; O 0.51 0.89 1.66; O -0.04 -1.94 -0.66; O -1.95 -0.01 0.68; Zr -0.65 -1.54 -2.54; O 1.19 -2.00 2.01; Zr 1.85 0.69 -2.46; Zr -1.41 1.05 2.65; Zr 2.52 2.09 0.44; O -1.81 2.55 1.14; O 1.76 2.53 -1.49; Zr 1.37 -3.15 0.21; O -2.61 -1.41 -1.91; Zr 1.79 -0.28 3.03; Zr -3.22 1.48 -0.12; O -1.06 3.01 -1.55"}, "cell 2": {"charge_correction_in_that_eV": 0.62, "film's_bonds_changed": {"broken": {"Zr–O": 4}, "made": {"Zr–O": 5}}, "neighbours_Å": "O 1.85, O 2.01, O 2.08, O 2.12, O 2.20, O 2.21", "guest's_Bader_charge_e": 1.95, "cell's_moment_μB": 2.0, "guest's_Hirshfeld_moment_μB": 1.79, "highest_filled_level": {"over_the_film's_valence_edge_eV": 1.57, "share_on_the_guest": 0.76}, "lowest_empty_level": {"over_the_film's_valence_edge_eV": 2.78, "share_on_the_guest": 0.75}, "atoms_within_3.6_Å_of_the_guest_xyz": "O -1.19 -0.12 -1.41; O -0.58 -1.63 1.02; O 0.99 0.97 1.55; O -1.54 1.27 0.72; O 1.42 -1.53 -0.70; O 0.71 1.81 -1.05; Zr -2.21 1.85 -1.29; Zr 1.37 2.87 0.50; Zr -0.81 1.52 2.73; Zr 0.54 -3.24 0.29"}, "cell 3": {"from_its_crystal_eV": -3.86, "charge_correction_in_that_eV": 0.32, "film's_bonds_changed": {"broken": {"Zr–O": 17}, "made": {"Zr–O": 19}}, "neighbours_Å": "O 1.93, O 1.94, O 2.02, O 2.04, O 2.07, O 2.47", "guest's_Bader_charge_e": 1.92, "cell's_moment_μB": 2.0, "guest's_Hirshfeld_moment_μB": 1.74, "highest_filled_level": {"over_the_film's_valence_edge_eV": 1.56, "share_on_the_guest": 0.73}, "lowest_empty_level": {"over_the_film's_valence_edge_eV": 2.85, "share_on_the_guest": 0.75}}}}, "+4": {"mean_from_its_crystal_eV": {"r²SCAN": -3.1, "r²SCAN+rVV10": -3.24, "PBEsol": -2.47}, "mean_from_the_free_atom_eV": {"r²SCAN": -7.75, "r²SCAN+rVV10": -8.15, "PBEsol": -8.45, "HSE06": -7.65, "DD-PBE0": -7.66}, "r²SCAN_lowest_sites": {"cell 1": {"from_its_crystal_eV": -2.35, "charge_correction_in_that_eV": 1.22, "film's_bonds_changed": {"broken": {"Zr–O": 7}, "made": {"Zr–O": 7}}, "neighbours_Å": "O 1.78, O 1.84, O 1.86, O 1.89, O 2.13", "guest's_Bader_charge_e": 2.15, "cell's_moment_μB": 1.0, "guest's_Hirshfeld_moment_μB": 0.91, "highest_filled_level": {"over_the_film's_valence_edge_eV": 0.76, "share_on_the_guest": 0.69}, "lowest_empty_level": {"over_the_film's_valence_edge_eV": 2.01, "share_on_the_guest": 0.72}, "atoms_within_3.6_Å_of_the_guest_xyz": "O -0.48 0.50 -1.63; O 0.41 0.89 1.56; O 1.81 0.16 -0.43; O -0.09 -1.80 -0.58; O -2.00 0.07 0.72; O 1.13 -1.91 2.04; Zr -0.72 -1.50 -2.54; Zr 1.83 0.76 -2.44; Zr -1.49 1.12 2.66; Zr 2.51 2.19 0.45; Zr 1.34 -3.10 0.25; O 1.68 2.57 -1.45; O -1.86 2.63 1.16; O -2.65 -1.32 -1.86; Zr 1.76 -0.22 3.07"}, "cell 2": {"charge_correction_in_that_eV": 1.03, "film's_bonds_changed": {"broken": {"Zr–O": 5}, "made": {"Zr–O": 5}}, "neighbours_Å": "O 1.72, O 1.83, O 2.01, O 2.12, O 2.16, O 2.20", "guest's_Bader_charge_e": 2.18, "cell's_moment_μB": 1.0, "guest's_Hirshfeld_moment_μB": 0.95, "highest_filled_level": {"over_the_film's_valence_edge_eV": 0.81, "share_on_the_guest": 0.73}, "lowest_empty_level": {"over_the_film's_valence_edge_eV": 2.15, "share_on_the_guest": 0.72}, "atoms_within_3.6_Å_of_the_guest_xyz": "O 0.86 1.26 -0.78; O -1.27 -0.25 -1.29; O -1.48 1.14 0.77; O -0.60 -1.70 1.12; O 0.96 0.88 1.72; O 1.34 -1.62 -0.64; Zr -2.28 1.75 -1.24; Zr 1.38 2.79 0.64; Zr -0.81 1.40 2.84; Zr 0.47 -3.31 0.38"}, "cell 3": {"from_its_crystal_eV": -3.61, "charge_correction_in_that_eV": 0.77, "film's_bonds_changed": {"broken": {"Zr–O": 19}, "made": {"Zr–O": 19}}, "neighbours_Å": "O 1.78, O 1.81, O 1.88, O 1.97, O 2.00, O 2.76", "guest's_Bader_charge_e": 2.17, "cell's_moment_μB": 1.0, "guest's_Hirshfeld_moment_μB": 0.92, "highest_filled_level": {"over_the_film's_valence_edge_eV": 0.7, "share_on_the_guest": 0.71}, "lowest_empty_level": {"over_the_film's_valence_edge_eV": 1.98, "share_on_the_guest": 0.71}, "atoms_within_3.6_Å_of_the_guest_xyz": "O -0.55 0.12 -1.69; O 1.02 0.45 1.43; O -0.57 -1.65 0.71; O 1.57 -0.82 -0.87; O -1.53 0.76 1.04; O 0.33 2.62 -0.81; Zr 0.66 -1.68 -2.50; Zr -2.39 -1.06 1.78; Zr -0.29 1.58 2.73; Zr -1.45 2.08 -1.94; Zr 0.86 -1.92 2.65; O -0.85 -0.87 3.25; O 1.84 -2.75 1.08"}}}, "+5": {"mean_from_its_crystal_eV": {"r²SCAN+rVV10": -2.29, "PBEsol": -1.95}, "mean_from_the_free_atom_eV": {"r²SCAN": -6.79, "r²SCAN+rVV10": -7.2, "PBEsol": -7.92, "HSE06": -6.42, "DD-PBE0": -6.49}, "r²SCAN_lowest_sites": {"cell 1": {"charge_correction_in_that_eV": 1.72, "film's_bonds_changed": {"broken": {"Zr–O": 9}, "made": {"Zr–O": 8}}, "neighbours_Å": "O 1.69, O 1.75, O 1.79, O 1.83, O 2.04", "guest's_Bader_charge_e": 2.31, "cell's_moment_μB": 0, "lowest_empty_level": {"over_the_film's_valence_edge_eV": 1.5, "share_on_the_guest": 0.69}, "atoms_within_3.6_Å_of_the_guest_xyz": "O 0.69 -0.36 -1.50; O 1.14 -0.74 1.09; O 0.75 1.58 0.40; O -1.43 -1.12 0.25; O -1.60 1.21 -0.41; O -1.68 0.67 2.25; O 0.46 -2.97 -0.01; Zr -0.95 2.47 1.50; Zr 2.29 0.99 1.88; Zr 1.70 -2.31 -1.55; Zr -3.04 -0.45 -1.15; O -0.83 -1.80 2.79; O 0.46 1.83 2.91; O -0.06 1.69 -3.05; Zr 0.82 -2.74 2.06; Zr -1.52 2.69 -1.78"}, "cell 2": {"charge_correction_in_that_eV": 1.6, "film's_bonds_changed": {"broken": {"Zr–O": 5}, "made": {"Zr–O": 5}}, "neighbours_Å": "O 1.69, O 1.71, O 1.85, O 2.07, O 2.19, O 2.25", "guest's_Bader_charge_e": 2.35, "cell's_moment_μB": 0, "lowest_empty_level": {"over_the_film's_valence_edge_eV": 1.52, "share_on_the_guest": 0.69}, "atoms_within_3.6_Å_of_the_guest_xyz": "O 0.74 1.32 -0.75; O -1.29 -0.21 -1.10; O 1.13 -1.39 -0.47; O 0.77 0.90 1.70; O -0.74 -1.64 1.25; O -1.65 1.27 0.86; Zr 1.23 2.91 0.72; Zr -2.43 1.90 -1.09; Zr 0.30 -3.23 0.50; Zr -0.97 1.49 2.89"}, "cell 3": {"from_its_crystal_eV": -2.53, "charge_correction_in_that_eV": 1.34, "film's_bonds_changed": {"broken": {"Zr–O": 21}, "made": {"Zr–O": 20}}, "neighbours_Å": "O 1.76, O 1.77, O 1.78, O 1.87, O 1.89", "guest's_Bader_charge_e": 2.35, "cell's_moment_μB": 0, "lowest_empty_level": {"over_the_film's_valence_edge_eV": 1.17, "share_on_the_guest": 0.7}, "atoms_within_3.6_Å_of_the_guest_xyz": "O -0.51 -1.56 0.62; O -0.53 0.21 -1.67; O 1.05 0.58 1.31; O -1.43 0.79 0.91; O 1.53 -0.72 -0.85; O 0.36 2.77 -0.88; Zr 0.65 -1.58 -2.55; Zr -2.39 -1.01 1.77; Zr -0.25 1.68 2.68; Zr -1.44 2.20 -1.98; O -0.79 -0.79 3.17; Zr 0.93 -1.89 2.65; O 1.82 -2.68 1.02"}}}}, "charges_with_no_value": {"0": "In r²SCAN an electron lies in the film, away from the guest, in most or all of the cells.", "+1": "In r²SCAN an electron lies in the film, away from the guest, in most or all of the cells."}, "run_times": ["the guest's starting places, by geometry alone, 3 runs: 5 to 6 s each on 4 vCPUs (AMD EPYC 9755).", "relaxations with a learned potential, and not DFT, 36 runs (109 atoms): 6 to 20 s each on one shared H100.", "relaxations at each charge, in r²SCAN at the searches' cutoff, in our DFT code, 3 runs (109 atoms): 167 to 174 s each on one H100.", "relaxations at each charge, in r²SCAN at the searches' cutoff, in our DFT code, 13 runs (109 atoms): 264 to 2,010 s each on 4 vCPUs (AMD EPYC 9755).", "relaxations of the film with the guest taken out, in r²SCAN at the searches' cutoff, in our DFT code, 10 runs (108 atoms): 189 to 458 s each on 4 vCPUs (AMD EPYC 9755).", "single points in r²SCAN, with the search for lower states, in our DFT code, 10 runs (108 atoms): 76 to 395 s each on 8 vCPUs (AMD EPYC 9755).", "single points in r²SCAN, then r²SCAN+rVV10, then PBEsol, with the search for lower states, in our DFT code, 15 runs (108 to 109 atoms): 92 to 630 s each on 8 vCPUs (AMD EPYC, AMD EPYC 9755).", "single points in HSE06, then DD-PBE0, with the search for lower states, in our DFT code, 3 runs (108 atoms): 14 to 18 s each on one H200.", "single points in HSE06, then DD-PBE0, with the search for lower states, in our DFT code, 12 runs (109 atoms): 15 to 69 s each on one H100.", "the free atom in r²SCAN, in our DFT code (1 atoms): 92 s on 8 vCPUs (AMD EPYC).", "the free atom in r²SCAN+rVV10, in our DFT code (1 atoms): 97 s on 8 vCPUs (AMD EPYC).", "the free atom in PBEsol, in our DFT code (1 atoms): 85 s on 8 vCPUs (AMD EPYC).", "the free atom in HSE06, in our DFT code (1 atoms): 114 s on 8 vCPUs (AMD EPYC).", "the free atom in DD-PBE0, in our DFT code (1 atoms): 189 s on 8 vCPUs (AMD EPYC 9755).", "the guest's own crystal, relaxed in r²SCAN, in our DFT code (1 atoms): 15 s on 8 vCPUs (AMD EPYC).", "the guest's own crystal, relaxed in r²SCAN+rVV10, in our DFT code (1 atoms): 14 s on 8 vCPUs (AMD EPYC).", "the guest's own crystal, relaxed in PBEsol, in our DFT code (1 atoms): 9 s on 8 vCPUs (AMD EPYC)."]}